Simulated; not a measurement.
{"formula": "MgCO3", "space_group": "Pnma", "property": "orbital make-up of the electronic states", "method": {"name": "r²SCAN, with Löwdin's projections of the states", "program": "our DFT code", "known_error": "In our tests on 61 crystals, our DFT code and VASP agreed within 0.05 eV on a centre and 1 point on a share nine times in ten, but another choice of orbitals often changes a share by 10 to 60% of itself, and typically moves a centre by 0.1 eV, or by 0.3 for an early metal's d and 0.7 for a metal's p."}, "notes": ["Our DFT code projects the states on free atoms' orbitals, made orthogonal by Löwdin's method, and our own script averages over energy, so counts and shares are approximate.", "A shell's centre is the mean energy of the middle 80% of its filled states, over all its element's atoms, and its marks are the means around their 10% and 90% points. Its count includes its share of the bonds, so a formally empty shell has one too.", "What a shell has below the lowest energy that is counted, as in the 2s bands of N, O and F, is left out, so its count can be short.", "Energies are from the valence-band top, and states are counted down to −12 eV. A shell may have gaps between its marks, so its centre is a mean and needn't be a level. Weight in a distant band can pull a mark far out, and the centre too.", "The shares of the highest filled and the lowest empty state are means over any states that are degenerate with them. Those within 0.3 eV can differ, since a flatter band nearby can outweigh that state.", "The rest of the states lies in shells that aren't named, such as most elements' outer s, or in no orbital, as between the atoms. Most metals' empty p shells aren't projected on, so their neighbours' counts and shares take in part of that weight.", "The remaining notes are on the crystal's structure and ground state.", "The gap in r²SCAN is typically 20 to 30% too narrow, by our tests."], "structure": {"cell": {"a": 5.844, "b": 7.561, "c": 4.339}, "sites": [["Mg", "4a", 0, 0, 0], ["C", "4c", 0.1344, 0.25, 0.4964], ["O", "4c", 0.0481, 0.25, 0.2262], ["O", "8d", 0.1829, 0.1031, 0.6317]], "relaxed_in": "r²SCAN", "starting_structure": "a calculated one from the Alexandria database"}, "values": {"filled_shells": {"C 2p": {"electrons_per_atom": 1.4, "centre_eV": -6.32, "lower_mark_eV": -7.3, "upper_mark_eV": -5.2}, "O 2p": {"electrons_per_atom": 4.9, "centre_eV": -3.44, "lower_mark_eV": -7.5, "upper_mark_eV": -0.7}}, "shares_within_0.3_eV_of_the_valence_band_top_percent": {"O 2p": 99, "the rest": 1}, "shares_within_0.3_eV_of_the_conduction_band_bottom_percent": {"C 2p": 55, "O 2p": 34, "the rest": 11}, "shares_of_the_highest_filled_state_percent": {"O 2p": 99, "the rest": 1}, "shares_of_the_lowest_empty_state_percent": {"C 2p": 55, "O 2p": 33, "the rest": 12}}, "ground_state": {"method": "r²SCAN", "program": "our DFT code", "energy_above_hull_meV_per_atom": 41, "magnetic_order": "none"}, "notes_on_the_results": {"notes": ["The remaining notes are on the crystal's structure and ground state.", "The crystal lies 41 meV per atom above another structure of this formula, a measured one (COD 9000971) in space group R-3c."]}, "run_times": {"this_property": ["Our DFT code, r²SCAN single point with density of states (20 atoms, 120 k-points, 1,040-point k-mesh for the density of states): 21 s on 16 vCPUs (AMD EPYC)."]}}